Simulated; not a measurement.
{"formula": "TiPd7Cu4", "space_group": "P-3m1", "property": "electric field gradients and quadrupole couplings", "method": {"name": "r²SCAN", "program": "our DFT code", "known_error": "In our tests on 74 crystals, 83 quadrupole couplings of various elements lay typically 10% from the measured ones, and within 25% four times in five, though small ones can be far off."}, "notes": ["The gradients are for atoms at rest. Vzz is the tensor's principal value of largest size. A coupling is the size of eQVzz/h, for the isotope's tabulated quadrupole moment Q (Stone, IAEA, INDC(NDS)-0833, 2021). A site's number counts its element's sites in the structure's order."], "caution": "Some of these results are doubtful; see the notes after them.", "structure": {"cell": {"a": 4.285, "c": 10.487}, "sites": [["Ti", "1a", 0, 0, 0], ["Pd", "1b", 0, 0, 0.5], ["Pd", "2c", 0, 0, 0.2374], ["Pd", "2d", "1/3", "2/3", 0.0828], ["Pd", "2d", "1/3", "2/3", 0.3486], ["Cu", "2d", "1/3", "2/3", 0.5922], ["Cu", "2d", "1/3", "2/3", 0.829]], "relaxed_in": "r²SCAN", "starting_structure": "a calculated one from the Alexandria database"}, "values": {"sites": {"Ti": {"Vzz_1e21_V_per_m2": -1.59, "asymmetry": 0.0, "isotope": "49Ti", "quadrupole_coupling_size_MHz": 9.48, "highest_NQR_line_MHz": 2.03}, "Pd1": {"Vzz_1e21_V_per_m2": -1.1, "asymmetry": 0.0, "isotope": "105Pd", "quadrupole_coupling_size_MHz": 17.6, "highest_NQR_line_MHz": 5.27}, "Pd2": {"Vzz_1e21_V_per_m2": 7.7, "asymmetry": 0.0, "isotope": "105Pd", "quadrupole_coupling_size_MHz": 123, "highest_NQR_line_MHz": 36.9}, "Pd3": {"Vzz_1e21_V_per_m2": -5.69, "asymmetry": 0.0, "isotope": "105Pd", "quadrupole_coupling_size_MHz": 90.7, "highest_NQR_line_MHz": 27.2}, "Pd4": {"Vzz_1e21_V_per_m2": -0.85, "asymmetry": 0.0, "isotope": "105Pd", "quadrupole_coupling_size_MHz": 13.6, "highest_NQR_line_MHz": 4.09}, "Cu1": {"Vzz_1e21_V_per_m2": 0.83, "asymmetry": 0.0, "Vzz_axis": "along c (along its bonds to Cu and Pd)", "isotope": "63Cu", "quadrupole_coupling_size_MHz": 4.42, "highest_NQR_line_MHz": 2.21}, "Cu2": {"Vzz_1e21_V_per_m2": 0.4, "asymmetry": 0.0, "Vzz_axis": "along c (along its bonds to Cu and Pd)", "isotope": "63Cu", "quadrupole_coupling_size_MHz": 2.1, "highest_NQR_line_MHz": 1.05}}}, "ground_state": {"method": "r²SCAN", "program": "our DFT code", "energy_above_hull_meV_per_atom": 73, "magnetic_order": "none"}, "notes_on_the_results": {"notes": ["At Cu2, a coarser mesh of k-points changes the gradient by 6%.", "By Löwdin's projections, Cu1's d orbitals hold 9.77 electrons, and dxy + dx²−y² − (dxz + dyz)/2 − dz² is 0.00, with z along the axis of Vzz; Cu2's d orbitals hold 9.77 electrons, and dxy + dx²−y² − (dxz + dyz)/2 − dz² is 0.00, with z along the axis of Vzz. These counts move charge from anions to cations, so they compare only between sites with like neighbours, and to about 0.03 electron. A positive imbalance makes Vzz more positive, but uneven p orbitals, which aren't counted, often outweigh it.", "The gradient at Pd1, Pd2, Pd3 and Pd4 is what is left of large parts that cancel. In our repeats of gradients over 0.3 × 10²¹ V/m² that passed our other checks, our DFT code's and VASP's sizes differed by over a quarter at 3 of 36 sites of Pd and 12 of 55 of Pt.", "At Ti, Pd1, Pd2, Pd3 and Pd4, a coarser mesh of k-points may change the gradient by up to a quarter, or by 0.04 × 10²¹ V/m² where it is small."]}, "run_times": {"this_property": ["Our DFT code, r²SCAN single point with electric field gradients (12 atoms, 1,125 k-points): 30 s on 16 vCPUs (Intel Xeon).", "Our DFT code, r²SCAN single point with electric field gradients (12 atoms, 576 k-points): 39 s on 4 vCPUs (Intel Xeon).", "Our DFT code, r²SCAN single point (12 atoms, 576 k-points): 65 s on 4 vCPUs (Intel Xeon).", "Together these used 15 vCPU-minutes."]}}